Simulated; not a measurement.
{"fragment": "Ru(chd)(CO)3", "formula": "RuC9H8O3", "covered_by": "Si*, 22 in the cell, or 12.9 a nm²", "abbreviations": {"chd": "1,3-cyclohexadiene, C6H8"}, "face": "CsCl-type RuSi(110)", "about": "Part of a network of reactions for the thermal atomic layer deposition of RuSi on itself. The slab was cut from the crystal at rev-vdW-DF2's lattice (a = 2.931 Å), and is 6.3 Å thick, with its lowest 50% of atoms held and Ru and Si outermost. In rev-vdW-DF2 it had the lowest surface energy of 8 endings of 5 low-index faces that aren't polar, each in its smallest cell, at chemical potentials midway between those of the film's equilibria with its two neighbouring solids. In rev-vdW-DF2's tests of this slab with Cl, CO and an adatom, a finer k-mesh than the energies' moved an energy of adsorption by up to 0.03 eV (1.5%), a wider cell (where the site was the same) by 0.02 eV (1.1%), and more held layers by 0.04 eV (2.2%), where the percentages are of those energies' mean size. The film is taken to be this form of the crystal, though it may grow in another, or be amorphous.", "method": "Plane-wave PAW DFT in our DFT code. rev-vdW-DF2 made the structures and vibrations, from starts that learned potentials proposed, and r²SCAN+rVV10, optB88-vdW and RPBE are single points on those structures. optB88-vdW is close kin to rev-vdW-DF2, so their agreement shows little. RPBE has no dispersion, so it binds large fragments too weakly, to the slab and to each other. A star marks what is adsorbed. Energies are electronic, with no zero-point energy unless they say so. PET-MAD ran with D3 dispersion. The slab is Ru56Si56, with its lowest 56 atoms held, in a cell of 1.70 nm² by 27.5 Å, with a dipole correction. Its k-mesh is 2×2 shifted for structures and 3×3 for energies, which are extrapolated from a Gaussian smearing of 0.2 eV. Each energy had a search for lower electronic states. rev-vdW-DF2's also tested for a magnet, and the other methods have spin only where it found one. In a bond or a structure the slab's atoms are marked (s) and the layer's (l), and z is from the slab's highest atom under the layer alone. Atoms count as bonded within 1.22 times the sum of their covalent radii plus 0.1 Å, and hollows of different stacking aren't told apart. Wavenumbers are with the slab held still, so by the reduced mass the stretch of a bond to one of its atoms is too low, by up to about half where that atom is much the lighter. The layer is held still too, so the stretch of a heavy atom's bond to one of its light atoms can be several times too low. The layer serves as the surface. Its atoms stay near their places in the lowest arrangement found in which all touch the slab, and none of the slab's moves by over about 1.8 Å. Each energy is taken against that layer alone. Whatever the equation names is added to the whole layer. Whether such a layer would form, or last at a process's temperature, isn't tested here.", "the_layer_alone_in_rev-vdW-DF2": {"copies_by_their_bonds": {"Si to 1 Ru and 1 Si": 9, "Si to 2 Ru and 1 Si": 8, "Si to 1 Ru": 4, "Si to 2 Ru and 2 Si": 1}, "contacts_of_bonding_length_between_copies": {"Si–Si": 33}}, "known_errors": ["Against 9 binding energies of H, O and small molecules on Ru, Rh and Ir, derived from measurements, the mean absolute error was 0.33 eV (29% of the mean size) in rev-vdW-DF2, 0.49 (43%) in r²SCAN+rVV10, 0.33 (29%) in optB88-vdW and 0.29 (25%) in RPBE. In rev-vdW-DF2, all of them were too strong. RPBE's error is mostly that of NH₃ and two alkanes, which it binds too weakly or not at all. In rev-vdW-DF2, 7 differences between them of over 0.2 eV (0.61 on average) were 25% off, and 100% had the right sign. So rev-vdW-DF2 missed our pass mark (0.2 eV and 25%, with differences under 50% off and 85% right in sign). Trends between faces are barely tested. No measured case had a halogen, a precursor or a large ligand, or was on Mo or a compound.", "In all 26 whole reactions that were checked against tabulated enthalpies (of metal halides, carbonyls and RuO₄), all four methods put the way from the gaseous precursor to the film too far uphill, by a mean 1.6 to 1.9 eV a molecule (47% to 57% of the mean size). Their spread doesn't show this error, and how it's shared among the steps is unknown.", "That check is of clean faces. Among spectators only two values were checked, water's binding among O on Ru and CO's barrier to burning among O on Rh (with 0.44 of a layer, against the measured 0.5), and the mean absolute error was 0.18 eV (20% of the mean size) in rev-vdW-DF2, 0.33 (37%) in r²SCAN+rVV10, 0.18 (21%) in optB88-vdW and 0.27 (30%) in RPBE. These are too few for a pass.", "A lower arrangement may exist. A fragment that is no step's reactant has seldom had such a start.", "Of 161 random states and tops on covered faces, a search twice as long from another seed found one lower by over 0.1 eV for 29 (18%), by 1.12 eV at most, and only a higher one for 25. It found one for 1 of the 2 that had none.", "In 14 random cases with no spin in the narrower cells, VASP's r²SCAN+rVV10 gave the saddles' heights over their two ends within 0.008 eV of this program's on average (1.0% of their mean size), and 0.04 eV at worst."], "search": "The learned potential PET-MAD relaxed 112 starts, and then 96 changes to the lowest. The starts brought the free molecule down onto the layer, and as that could bond its centre to the surface, 72 more were docked. Another learned potential relaxed the lowest again, with more starts. DFT relaxed 4 of the proposed structures.", "reaction": "Ru(chd)(CO)3(g) → Ru(chd)(CO)3*", "its_energy_eV": {"covered": {"rev-vdW-DF2": -0.72, "r²SCAN+rVV10": -0.77, "optB88-vdW": -0.88, "RPBE": 0.49, "range": "1.37 eV, 192% of their mean size (0.16 eV without RPBE)", "signs": "differ, but only by RPBE's"}, "clean": {"rev-vdW-DF2": -1.83, "r²SCAN+rVV10": -2.0, "optB88-vdW": -1.84, "RPBE": 0.1}}, "rise_from_the_clean_face_eV": {"rev-vdW-DF2": 1.12, "r²SCAN+rVV10": 1.23, "optB88-vdW": 0.96, "RPBE": 0.39, "range": "0.84 eV, 91% of their mean size (0.27 eV without RPBE)", "signs": "agree"}, "in_rev-vdW-DF2": {"bonded": "no bond to the slab", "bonded_on_the_clean_face": "Ru to 2 Ru; C to 1 Ru (×2)", "bonds_to_the_slab_Å": "none, and the nearest contact is 2.71 Å", "own_bonds_Å": {"Ru1–C2": 2.2, "Ru1–C4": 2.2, "C2–C4": 1.42, "Ru1–C6": 2.23, "C4–C6": 1.44, "C6–C8": 1.52, "C8–C11": 1.54, "Ru1–C14": 2.24, "C2–C14": 1.44, "C11–C14": 1.52, "Ru1–C16": 1.92, "C16–O17": 1.16, "Ru1–C18": 1.92, "C18–O19": 1.15, "Ru1–C20": 1.92, "C20–O21": 1.16}, "bader_charge_e": -0.11, "bader_charges_e": {"Ru1": 0.81, "C2": -0.12, "C4": -0.12, "C6": -0.13, "C8": 0.06, "C11": 0.06, "C14": -0.13, "C16": 0.91, "O17": -1.13, "C18": 0.93, "O19": -1.12, "C20": 0.91, "O21": -1.14}, "work_function_eV": {"the_layer_alone": 4.37, "with_it": 4.63}, "wavenumbers_cm-1": "16 25 30 38 46 51 66 73 78 79 93 100 160 245 330 368 389 411 442 444 457 458 461 506 528 531 556 583 618 792 819 827 835 866 905 917 980 994 1011 1056 1091 1121 1169 1222 1238 1294 1312 1379 1402 1421 1434 1451 1953 1974 2029 2881 2894 2967 2983 3031 3037 3046 3053", "structure_Å": "Ru1 0.00 0.00 5.76; C2 1.08 -1.05 4.16; H3 1.63 -0.47 3.41; C4 -0.30 -1.31 4.02; H5 -0.86 -0.93 3.16; C6 -0.92 -1.94 5.15; H7 -2.02 -2.00 5.14; C8 -0.21 -3.11 5.82; H9 -0.37 -4.02 5.20; H10 -0.67 -3.31 6.79; C11 1.30 -2.83 5.97; H12 1.89 -3.60 5.44; H13 1.60 -2.89 7.02; C14 1.66 -1.47 5.41; H15 2.68 -1.13 5.61; C16 1.11 1.57 5.73; O17 1.80 2.49 5.70; C18 -0.09 -0.30 7.65; O19 -0.12 -0.56 8.77; C20 -1.62 1.01 5.54; O21 -2.61 1.58 5.42"}, "notes": ["Ru(chd)(CO)3* is bound differently on the clean face (Ru to 2 Ru; C to 1 Ru (×2)), so the two faces' values are of unlike states."], "run_times": ["a search for a fragment's layers with the learned potential PET-MAD (148 atoms): 5,376 s on 16 vCPUs (AMD EPYC).", "anneals by molecular dynamics, and relaxations with a learned potential, and not DFT, 2 runs (134 to 138 atoms): 83 to 114 s each on one shared H100.", "relaxations with a learned potential, and not DFT, 3 runs (134 to 155 atoms): 1 to 40 s each on one shared H100.", "rev-vdW-DF2 relaxation of a slab in our DFT code, 15 runs (134 to 155 atoms): 145 to 4,468 s each on 16 vCPUs (AMD EPYC, Intel Xeon).", "rev-vdW-DF2 single point on a slab in our DFT code, with a search for lower electronic states, 4 runs (134 to 155 atoms): 143 to 638 s each on 16 vCPUs (AMD EPYC, Intel Xeon).", "a search for a fragment's poses with the learned potential PET-MAD (155 atoms): 2,052 s on 16 vCPUs (AMD EPYC).", "r²SCAN+rVV10 single point on a slab in our DFT code, with a search for lower electronic states, 2 runs (134 to 155 atoms): 286 to 368 s each on 16 vCPUs (AMD EPYC).", "optB88-vdW single point on a slab in our DFT code, with a search for lower electronic states, 2 runs (134 to 155 atoms): 124 to 229 s each on 16 vCPUs (AMD EPYC, Intel Xeon).", "RPBE single point on a slab in our DFT code, with a search for lower electronic states, 2 runs (134 to 155 atoms): 60 to 105 s each on 16 vCPUs (AMD EPYC).", "rev-vdW-DF2 force constants of an adsorbate by finite differences in our DFT code, 4 runs (155 atoms): 913 to 1,988 s each on 16 vCPUs (AMD EPYC)."]}